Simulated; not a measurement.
{"formula": "YMo2Ge2C", "space_group": "P4/mmm", "property": "optical response and colour of a metal", "method": {"name": "r²SCAN", "program": "dft", "known_error": "In our tests on 21 metals, its reflectance near 633 nm missed the measured one by 4 percentage points in the median, but by 19 to 28 in copper, TiN and AuAl₂, and in an earlier test by 38 in VN."}, "notes": ["The spectrum is that of independent particles, without local fields or spin–orbit coupling. The free electrons' damping isn't calculated, but taken as 0.1 eV. The transitions between bands are smeared by 0.1 eV, and their lifetimes, which would smooth peaks and dips, are left out.", "A reflectance is a flat surface's at normal incidence, and the colour is that of its mirror reflection in daylight. They and ε are means over polarisations. The film is free-standing and has that mean ε, and the sunlight is AM1.5G. The sphere is far smaller than the wavelength, and a value for a range is a mean over photon energy. The dip is the lowest clear local minimum from 390 to 750 nm, and its place is only rough.", "The lowest plasmon is taken as the first energy at which ε₁ rises through zero with an ε₂ under 2, or under 5 if that zero is sharp. The strongest peak of energy loss can lie far higher. Over 8 eV ε₁ often grazes zero, so the plasmon can be many eV wide, and another zero could have counted. Its energy hasn't been tested against measurement."], "structure": {"cell": {"a": 4.22, "c": 5.473}, "sites": [["Y", "1a", 0, 0, 0], ["Mo", "2e", 0, 0.5, 0.5], ["Ge", "2h", 0.5, 0.5, 0.2186], ["C", "1b", 0, 0, 0.5]], "relaxed_in": "r²SCAN", "starting_structure": "a calculated one from the Alexandria database"}, "values": {"unscreened_plasma_energy_of_free_electrons_eV": 3.87, "least_unscreened_plasma_energy_over_polarisations_eV": 3.76, "polarisation_of_plasmon_and_onset": "none, as they are those of the mean ε", "lowest_plasmon_eV": 18.45, "interband_onset_eV": null, "reflectance_percent": {"450 nm": 45, "550 nm": 52, "633 nm": 55, "650 nm": 54}, "permittivity_at_633_nm": {"ε1": 3.3, "ε2": 24}, "dip_in_reflectance": {"wavelength_nm": 480, "reflectance_percent": 44}, "interband_ε2": {"0.5 eV": 35, "0.75 eV": 32, "1 eV": 30, "1.25 eV": 25, "1.5 eV": 23, "2 eV": 24, "3 eV": 17, "5 eV": 11}, "colour_CIELAB": {"L*": 77, "a*": 2, "b*": 7, "C*": 7}, "sunlight_absorbed_by_an_opaque_piece_percent": 46, "daylight_through_a_10_nm_film_percent": 24, "width_of_hyperbolic_range_eV": 0.0, "absorption_of_a_small_sphere_in_water_um2_per_um3": {"400 to 700 nm": 13, "700 to 1350 nm": 5.0}, "mean_interband_ε2_from_800_to_2500_nm": 28}, "ground_state": {"method": "r²SCAN", "program": "dft", "energy_above_hull_meV_per_atom": 79, "magnetic_order": "none"}, "notes_on_the_results": {"notes": ["The free electrons' plasma energy is 3.87 eV (3.9 across c and 3.8 along c). The mean ε₁ first rises through zero at 0.77 eV, but with an ε₂ of 35 that is too damped to count as a plasmon. The lowest zero that is sharp, or has little loss, is the plasmon at 18.45 eV.", "Up to 8 eV, the mean ε₂ of the transitions between bands has a local peak of 19 at 3.2 eV. It is already over 1 at 0.3 eV, the lowest energy that is looked at, so no onset is given. A clear window, in which it stays under 1 just above the plasmon, is looked for only where the plasmon lies under 5 eV.", "The absorption of a small sphere of it in water has no strong, clear peak between 0.5 and 5 eV, but rises to 47 μm² per μm³ by 5 eV. The sphere's plasmon needs ε₁ near −3.5 and a small ε₂.", "From 1.98 eV to 2.33 eV, ε₁ is negative for one polarisation and positive for another, and that is the widest of several such stretches. But to count as hyperbolic it has to be larger in size than ε₂ in both, and no such range is 0.05 eV wide. Within that stretch it comes nearest at 2.06 eV, where ε is 2.8 + 24i across c and −2.5 + 21i along c."]}, "run_times": {"this_property": ["r²SCAN single point with independent-particle optics (6 atoms, 600 k-points, 150-point k-mesh for the optics, 83 bands, k·p interpolation between the k-points): 30 s on 4 vCPUs (AMD EPYC)."]}}